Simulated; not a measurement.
{"subject": "Diffusion of Sn in place of Ru, with one Ru vacancy, along the Σ5 (310)[001] symmetric tilt boundary of RuAl (CsCl type)", "series": ["Vacancies, alone or with a guest, diffusing along the Σ5 (310)[001] symmetric tilt boundary of RuAl (CsCl type), in which the moving element changes", "Diffusion of Sn in place of Ru, with one Ru vacancy, along grain boundaries of RuAl (CsCl type), in which the boundary changes"], "method": "Plane-wave PAW r²SCAN, at a cutoff of 450 eV, with no spin–orbit coupling, zero-point energy, tunnelling or entropy. The periodic cell has 156 sites and one defect, 8.9 Å from its images. Its size is fixed, as are the atoms at its second boundary, 12.5 Å away. The perfect crystal's cell has 128 sites, and meshes that are about as dense. A learned potential proposed the defect's forms and the hops between them, some of several atoms at once, within about 4.5 Å of the boundary. An optimiser of ours then relaxed on r²SCAN's forces the forms that might be lowest, and the forms and saddles of the lowest routes, aiming at 0.03 eV/Å, on 4 k-points and with a Gaussian smearing of 0.25 eV. Those runs had no spin. It passed by those of the host's hops that the potential, corrected by the case's DFT results, put about 0.3 eV or more under their route's top. For some lesser hop it found only a path that stays under the route's top, and no saddle. Hops in which atoms pass from site to site in a ring round the cell, or that take an antisite about half its width from the rest of the defect, were left out. Each relaxed hop was traced from end to end, in steps that move no atom by more than about 1 Å, so a short one may have no points but its ends and its top. No frequencies were calculated. Each energy is a single point on 26 k-points, with a search for lower electronic states, extrapolated from a smearing of 0.15 eV. There the program solves a few k-points and interpolates to the rest, and the search's trials take a coarser mesh. The other methods are such single points on r²SCAN's deciding structures, on 26 k-points, scaled to their own volume of RuAl: PBEsol (360 eV, lengths × 0.9975) and RPBE (360 eV, lengths × 1.0131). Lengths, charges and moments are r²SCAN's. A route is a chain of hops that carries Sn on without end, at least partly along the named direction, and its migration barrier is its highest point over that defect's lowest form. A guest and its vacancy or extra atom travel together, within about half the cell's width, so routes on which they part are left out. Of the host's atoms only Ru was sent from site to site, so forms and routes with antisites weren't sought, though any that turned up count. They could raise or lower the barrier. Each migration barrier counts from the lowest state in its own cell, so where the boundary binds the mover it can have a higher one than the crystal and still carry more.", "known_errors": "In random cases without a gap, a second search, twice as hard and on another potential, changed the easiest direction's value by 0.03 eV on average (2% of the mean value), and by over 0.1 eV in 4 of 32, and the other direction's by 0.02 eV on average (1% of the mean value), and by over 0.1 eV in 3 of 32. In tests, mostly of metals' grain boundaries, a new search in a cell of about twice the area changed the easiest direction's value by 0.15 eV on average (8% of the mean value), and by over 0.1 eV in 7 of 12, and the other direction's by 0.13 eV on average (6% of the mean value), and by over 0.1 eV in 3 of 11. One ordered boundary or interface at 0 K isn't a real one, which is more disordered and has many routes. ", "lab_check": "Too few measurements could be compared to pass or fail our migration barriers in conducting compounds. The mean error of r²SCAN was 1.56 eV for 3 loosely measured activation energies of guests in films of TiN (205% of their size, with all of ours too high). Such measurements disagree widely, and a film may have open gaps between its grains.", "clean_boundary": {"method": "r²SCAN", "crystal": "CsCl type", "sigma": 5, "disorientation_deg": 36.87, "energy_J_m2": 1.424, "excess_volume_A": 0.25, "work_of_separation_J_m2": 3.66, "roomiest_hole_radius_A": 2.05, "roomiest_hole_radius_in_the_bulk_A": 1.67, "repeat_in_coincidence_cells": 1, "found_by": "A search of 759 trials on interatomic potentials, ranked by the learned PET-MAD, varied the grains' slide, the boundary's number of atoms and its repeat, at the crystal's composition. r²SCAN relaxed the lowest candidates, and this is the lowest of those that ended soundly, or the simplest that ties with it."}, "doubts": ["Some of these results are doubtful; see the notes after them."], "at_the_boundary": [{"defect": "Sn in place of Ru, with one Ru vacancy", "searched": {"PET-MAD": {"starts": 158, "forms": 184, "paths": 492}, "r²SCAN": {"forms": 30, "paths": 16, "further_tops_looked_at": 5}}, "forms": [{"form": "A", "Sn": {"height_A": 0.26, "neighbours_A": {"Ru": [2.63, 2.63, 2.74, 3.18, 3.27], "Al": [2.75, 2.78, 2.83, 3.02, 3.26]}, "next_atom_beyond_those_A": 3.36, "Voronoi_volume_A3": 18.8, "from_the_nearest_Ru_site_A": 0.93, "Bader_charge_e": 0.08}, "emptiest_Ru_site_before_it_was_emptied": {"height_A": 1.69, "neighbours_A": {"Al": [2.5, 2.5, 2.54, 2.54, 2.68, 2.68], "Ru": [2.57, 2.57, 2.9, 2.96, 2.98, 2.98, 3.08]}, "next_atom_beyond_those_A": 3.55, "Voronoi_volume_A3": 13.3}, "nearest_atom_to_that_site_now_A": 1.74, "Sn_to_that_A": 1.74, "over_the_lowest_form_eV": {"r²SCAN": 0.0}}, {"form": "B", "Sn": {"height_A": 0.18, "neighbours_A": {"Al": [2.57, 2.69, 2.81, 3.04], "Ru": [2.58, 2.61, 2.85, 2.99, 3.0]}, "next_atom_beyond_those_A": 3.23, "Voronoi_volume_A3": 17.1, "from_the_nearest_Ru_site_A": 0.23, "Bader_charge_e": -0.01}, "emptiest_Ru_site_before_it_was_emptied": {"height_A": 4.49, "neighbours_A": {"Al": [2.57, 2.57, 2.57, 2.57, 2.59, 2.59, 2.59, 2.59], "Ru": [2.9, 2.93, 2.98, 2.98, 3.02, 3.06]}, "next_atom_beyond_those_A": 4.16, "Voronoi_volume_A3": 13.2}, "nearest_atom_to_that_site_now_A": 2.56, "Sn_to_that_A": 4.85, "over_the_lowest_form_eV": {"r²SCAN": 1.17}}, {"form": "C", "Sn": {"height_A": 2.75, "neighbours_A": {"Al": [2.74, 2.74, 2.75, 2.76, 2.8, 2.8, 2.81, 2.81], "Ru": [2.78, 2.9, 2.9, 2.92, 3.09]}, "next_atom_beyond_those_A": 3.92, "Voronoi_volume_A3": 15.7, "from_the_nearest_Ru_site_A": 0.22, "Bader_charge_e": -0.58}, "emptiest_Ru_site_before_it_was_emptied": {"height_A": 2.33, "neighbours_A": {"Al": [2.45, 2.45, 2.46, 2.46, 2.55, 2.55, 2.63, 2.63]}, "next_atom_beyond_those_A": 2.91, "Voronoi_volume_A3": 12.7}, "nearest_atom_to_that_site_now_A": 2.29, "Sn_to_that_A": 5.49, "over_the_lowest_form_eV": {"r²SCAN": 2.54}}, {"form": "D", "Sn": {"height_A": 3.73, "neighbours_A": {"Al": [2.72, 2.73, 2.74, 2.74, 2.76, 2.76, 2.8, 2.8], "Ru": [2.74, 2.78, 2.9, 2.9, 3.17]}, "next_atom_beyond_those_A": 4.11, "Voronoi_volume_A3": 15.3, "from_the_nearest_Ru_site_A": 0.08}, "emptiest_Ru_site_before_it_was_emptied": {"height_A": 2.54, "neighbours_A": {"Al": [2.52, 2.52, 2.54, 2.54, 2.61, 2.61, 2.66, 2.66], "Ru": [2.98, 2.98, 3.08, 3.08, 3.09]}, "next_atom_beyond_those_A": 3.63, "Voronoi_volume_A3": 13.9}, "nearest_atom_to_that_site_now_A": 2.37, "Sn_to_that_A": 3.16, "over_the_lowest_form_eV": {"r²SCAN": 2.62}}, {"form": "E", "Sn": {"height_A": 2.71, "neighbours_A": {"Al": [2.7, 2.7, 2.76, 2.77, 2.81, 2.81, 2.81, 2.81], "Ru": [2.76, 2.86, 2.86, 2.93]}, "next_atom_beyond_those_A": 3.87, "Voronoi_volume_A3": 15.9, "from_the_nearest_Ru_site_A": 0.24, "Bader_charge_e": -0.77}, "emptiest_Ru_site_before_it_was_emptied": {"height_A": 3.68, "neighbours_A": {"Al": [2.44, 2.44, 2.55, 2.55, 2.58, 2.58, 2.58, 2.58]}, "next_atom_beyond_those_A": 2.9, "Voronoi_volume_A3": 12.8}, "nearest_atom_to_that_site_now_A": 2.38, "Sn_to_that_A": 3.17, "over_the_lowest_form_eV": {"r²SCAN": 2.62}}, {"form": "F", "Sn": {"height_A": 2.77, "neighbours_A": {"Al": [2.74, 2.74, 2.75, 2.75, 2.8, 2.8, 2.8, 2.8], "Ru": [2.78, 2.89, 2.89, 2.92, 3.09]}, "next_atom_beyond_those_A": 3.9, "Voronoi_volume_A3": 15.7, "from_the_nearest_Ru_site_A": 0.23, "Bader_charge_e": -0.58}, "emptiest_Ru_site_before_it_was_emptied": {"height_A": 3.16, "neighbours_A": {"Al": [2.52, 2.52, 2.55, 2.55, 2.61, 2.61, 2.63, 2.63]}, "next_atom_beyond_those_A": 2.98, "Voronoi_volume_A3": 13.7}, "nearest_atom_to_that_site_now_A": 2.42, "Sn_to_that_A": 7.42, "over_the_lowest_form_eV": {"r²SCAN": 2.63}}], "main_hops": [{"hop": 1, "between_forms": ["B", "B"], "atoms_that_move_A": [["Ru", 2.93]], "Ru_at_the_top": {"height_A": 4.48, "neighbours_A": {"Al": [2.37, 2.38, 2.38, 2.42]}, "next_atom_beyond_those_A": 3.19, "Voronoi_volume_A3": 17.6, "Bader_charge_e": -1.53}, "top_over_its_two_ends_eV": {"r²SCAN": [1.56, 1.56]}, "top_over_the_lowest_form_eV": {"r²SCAN": 2.73}}, {"hop": 2, "between_forms": ["E", "D"], "atoms_that_move_A": [["Sn", 3.25]], "Sn_at_the_top": {"height_A": 2.83, "neighbours_A": {"Al": [2.51, 2.51, 2.55, 2.77], "Ru": [2.84, 2.9, 2.94]}, "next_atom_beyond_those_A": 3.28, "Voronoi_volume_A3": 19.3}, "top_over_its_two_ends_eV": {"r²SCAN": [2.43, 2.43]}, "top_over_the_lowest_form_eV": {"r²SCAN": 5.05}}, {"hop": 3, "between_forms": ["F", "C"], "atoms_that_move_A": [["Ru", 3.05]], "Ru_at_the_top": {"height_A": 2.84, "neighbours_A": {"Al": [2.36, 2.36, 2.38, 2.38]}, "next_atom_beyond_those_A": 3.25, "Voronoi_volume_A3": 17.6}, "top_over_its_two_ends_eV": {"r²SCAN": [2.65, 2.74]}, "top_over_the_lowest_form_eV": {"r²SCAN": 5.28}}, {"hop": 4, "between_forms": ["one that isn't listed", "D"], "atoms_that_move_A": [["Ru", 3.67]], "Ru_at_the_top": {"height_A": 0.7, "neighbours_A": {"Al": [2.29, 2.29, 2.34, 2.34]}, "next_atom_beyond_those_A": 2.68, "Voronoi_volume_A3": 16.0}, "top_over_the_lowest_form_eV": {"r²SCAN": 5.29}}], "lowest_route_along_[001]": {"highest_hop": 1, "migration_barrier_eV": {"r²SCAN": 2.73, "PBEsol": 2.95, "RPBE": 2.66}}, "lowest_route_along_[1-30]": {"hops_in_a_repeat": 22, "repeat_A": {"[001]": 0.0, "[1-30]": 9.43}, "highest_hop": 4, "migration_barrier_eV": {"r²SCAN": 5.29, "PBEsol": 5.33, "RPBE": 4.94}}}], "structures": {"of": "Sn in place of Ru, with one Ru vacancy, at the boundary, relaxed in r²SCAN", "cell_A": [[8.9491, 0.0, 0.0], [0.0, 9.4332, 0.0], [0.0, 0.0, 25.0331]], "boundary_at_z_A": 12.52, "symbols": "Al Al Al Al Al Al Al Al Al Al Al Al Ru Ru Ru Ru Ru Ru Ru Ru Ru Ru Ru Ru Al Al Al Al Al Al Al Al Al Al Al Al Al Al Al Al Al Al Al Al Al Al Al Al Al Al Al Al Al Al Al Al Al Al Al Al Al Al Al Al Al Al Al Al Al Al Al Al Al Al Al Al Al Al Al Al Al Al Al Al Al Al Al Al Al Al Ru Ru Ru Ru Ru Ru Ru Ru Ru Ru Ru Ru Ru Ru Ru Ru Ru Ru Ru Ru Ru Ru Ru Ru Ru Ru Ru Ru Ru Ru Ru Ru Ru Ru Ru Ru Ru Ru Ru Ru Ru Ru Ru Ru Ru Ru Ru Ru Ru Ru Ru Ru Ru Ru Ru Ru Ru Ru Ru Ru Ru Ru Ru Ru Sn", "lowest_form_A": [[0.0, 4.1, 0.86], [0.0, 0.98, 1.96], [0.0, 8.63, 23.53], [0.0, 1.79, 24.47], [2.98, 4.1, 0.86], [2.98, 0.98, 1.96], [2.98, 8.63, 23.53], [2.98, 1.79, 24.47], [5.97, 4.1, 0.86], [5.97, 0.98, 1.96], [5.97, 8.63, 23.53], [5.97, 1.79, 24.47], [1.49, 8.68, 0.61], [1.49, 5.92, 1.69], [1.49, 3.82, 23.87], [0.0, 6.54, 24.73], [4.47, 8.68, 0.61], [4.47, 5.92, 1.69], [4.47, 3.82, 23.87], [2.98, 6.54, 24.73], [7.46, 8.68, 0.61], [7.46, 5.92, 1.69], [7.46, 3.82, 23.87], [5.97, 6.54, 24.73], [0.0, 7.76, 2.63], [-0.0, 4.82, 3.62], [0.0, 2.04, 4.54], [0.0, 8.57, 5.55], [-0.0, 5.81, 6.36], [-0.0, 2.91, 7.39], [0.01, 0.13, 8.3], [-0.0, 6.64, 9.32], [-0.04, 3.94, 10.07], [-0.04, 0.88, 11.0], [-0.0, 7.74, 11.97], [-0.01, 5.44, 13.39], [-0.04, 8.38, 14.51], [-0.05, 1.61, 15.2], [0.02, 4.59, 16.11], [0.02, 7.38, 17.08], [0.0, 0.85, 18.07], [0.01, 3.62, 18.89], [0.01, 6.52, 19.91], [0.0, 9.3, 20.82], [0.0, 2.82, 21.82], [0.0, 5.48, 22.53], [2.98, 7.75, 2.63], [2.98, 4.82, 3.62], [2.98, 2.04, 4.54], [2.98, 8.57, 5.55], [2.97, 5.81, 6.37], [2.99, 2.92, 7.38], [2.99, 0.13, 8.31], [2.98, 6.64, 9.29], [2.99, 4.01, 9.96], [2.99, 0.82, 11.04], [2.97, 7.66, 11.99], [2.94, 5.19, 13.42], [3.07, 8.4, 14.52], [2.92, 1.66, 15.04], [2.96, 4.6, 16.15], [3.0, 7.39, 17.08], [2.99, 0.85, 18.08], [2.99, 3.62, 18.88], [2.98, 6.52, 19.9], [2.98, 9.31, 20.82], [2.98, 2.82, 21.82], [2.99, 5.48, 22.53], [5.96, 7.75, 2.63], [5.96, 4.82, 3.62], [5.96, 2.04, 4.54], [5.96, 8.57, 5.55], [5.98, 5.81, 6.36], [5.96, 2.92, 7.38], [5.95, 0.13, 8.3], [5.97, 6.64, 9.3], [5.97, 3.99, 9.99], [5.97, 0.84, 11.02], [5.98, 7.71, 11.97], [5.97, 5.34, 13.38], [5.95, 8.39, 14.5], [6.06, 1.62, 15.11], [6.02, 4.59, 16.15], [5.95, 7.37, 17.08], [5.98, 0.87, 18.08], [5.96, 3.61, 18.88], [5.97, 6.52, 19.91], [5.97, 9.31, 20.82], [5.97, 2.82, 21.82], [5.97, 5.48, 22.53], [1.49, 2.96, 2.55], [1.49, 0.11, 3.69], [1.49, 6.73, 4.48], [1.49, 3.88, 5.49], [1.49, 1.06, 6.44], [1.49, 7.64, 7.41], [1.47, 4.85, 8.25], [1.51, 2.02, 9.36], [1.49, 8.52, 10.18], [1.51, 5.61, 11.36], [1.53, 0.26, 13.07], [1.52, 6.47, 15.07], [1.51, 9.33, 16.2], [1.5, 2.68, 16.99], [1.5, 5.53, 17.99], [1.5, 8.37, 18.96], [1.49, 1.79, 19.93], [1.5, 4.6, 20.76], [1.49, 7.44, 21.87], [1.49, 0.95, 22.7], [4.47, 2.96, 2.54], [4.47, 0.11, 3.69], [4.47, 6.73, 4.49], [4.47, 3.89, 5.48], [4.47, 1.06, 6.44], [4.47, 7.64, 7.41], [4.48, 4.86, 8.22], [4.47, 2.03, 9.4], [4.47, 8.5, 10.19], [4.48, 5.62, 11.36], [3.28, 3.0, 12.11], [4.5, 0.76, 13.16], [4.54, 3.46, 14.34], [4.47, 6.4, 15.07], [4.49, 9.34, 16.23], [4.47, 2.67, 16.96], [4.48, 5.52, 18.01], [4.48, 8.37, 18.96], [4.48, 1.79, 19.93], [4.48, 4.59, 20.76], [4.48, 7.44, 21.87], [4.47, 0.95, 22.7], [7.46, 2.96, 2.55], [7.46, 0.11, 3.69], [7.46, 6.73, 4.48], [7.46, 3.88, 5.48], [7.45, 1.06, 6.43], [7.46, 7.64, 7.41], [7.47, 4.85, 8.24], [7.44, 2.0, 9.3], [7.46, 8.52, 10.17], [7.45, 5.68, 11.34], [5.84, 2.95, 12.19], [7.45, 0.5, 13.09], [7.52, 3.5, 14.12], [7.46, 6.43, 15.12], [7.45, 9.27, 16.24], [7.48, 2.69, 17.0], [7.47, 5.53, 18.02], [7.46, 8.37, 18.96], [7.47, 1.8, 19.93], [7.46, 4.6, 20.76], [7.46, 7.44, 21.88], [7.46, 0.95, 22.7], [0.74, 2.87, 12.78]], "top_of_the_easiest_route_A": [[0.0, 4.1, 0.86], [0.0, 0.98, 1.96], [0.0, 8.63, 23.53], [0.0, 1.79, 24.47], [2.98, 4.1, 0.86], [2.98, 0.98, 1.96], [2.98, 8.63, 23.53], [2.98, 1.79, 24.47], [5.97, 4.1, 0.86], [5.97, 0.98, 1.96], [5.97, 8.63, 23.53], [5.97, 1.79, 24.47], [1.49, 8.68, 0.61], [1.49, 5.92, 1.69], [1.49, 3.82, 23.87], [0.0, 6.54, 24.73], [4.47, 8.68, 0.61], [4.47, 5.92, 1.69], [4.47, 3.82, 23.87], [2.98, 6.54, 24.73], [7.46, 8.68, 0.61], [7.46, 5.92, 1.69], [7.46, 3.82, 23.87], [5.97, 6.54, 24.73], [0.0, 7.76, 2.62], [0.0, 4.81, 3.61], [0.0, 2.04, 4.53], [0.0, 8.56, 5.54], [0.0, 5.82, 6.34], [0.0, 2.9, 7.36], [0.0, 0.11, 8.27], [0.0, 6.64, 9.27], [0.0, 4.01, 9.88], [0.0, 0.73, 10.92], [0.0, 7.7, 11.95], [-0.0, 5.46, 13.42], [0.0, 8.37, 14.48], [0.0, 1.53, 14.85], [0.0, 4.82, 16.04], [-0.0, 7.41, 17.1], [-0.0, 0.6, 18.19], [-0.0, 3.73, 19.12], [-0.0, 6.5, 19.94], [0.0, 9.27, 20.84], [-0.0, 2.83, 21.84], [0.0, 5.48, 22.55], [2.98, 7.76, 2.62], [2.98, 4.81, 3.61], [2.98, 2.04, 4.53], [2.98, 8.57, 5.54], [2.99, 5.82, 6.33], [2.99, 2.9, 7.37], [3.0, 0.13, 8.3], [3.0, 6.63, 9.28], [2.98, 3.99, 9.97], [2.99, 0.84, 11.02], [2.97, 7.68, 11.99], [3.0, 5.32, 13.4], [3.03, 8.46, 14.51], [2.92, 1.66, 15.16], [2.95, 4.57, 16.18], [2.99, 7.39, 17.09], [2.93, 0.86, 18.08], [2.94, 3.6, 18.88], [3.01, 6.49, 19.91], [2.99, 9.32, 20.82], [2.99, 2.8, 21.81], [3.01, 5.48, 22.55], [5.97, 7.76, 2.62], [5.97, 4.81, 3.61], [5.97, 2.04, 4.53], [5.97, 8.57, 5.54], [5.96, 5.82, 6.34], [5.96, 2.9, 7.37], [5.96, 0.13, 8.3], [5.95, 6.63, 9.28], [5.97, 3.99, 9.96], [5.96, 0.84, 11.02], [5.98, 7.68, 11.99], [5.94, 5.32, 13.4], [5.92, 8.46, 14.52], [6.02, 1.66, 15.16], [6.0, 4.57, 16.18], [5.96, 7.4, 17.09], [6.02, 0.85, 18.08], [6.0, 3.61, 18.89], [5.94, 6.49, 19.91], [5.96, 9.32, 20.82], [5.96, 2.8, 21.81], [5.94, 5.48, 22.55], [1.49, 2.96, 2.53], [1.49, 0.11, 3.68], [1.49, 6.73, 4.47], [1.5, 3.88, 5.47], [1.5, 1.06, 6.42], [1.5, 7.64, 7.39], [1.51, 4.86, 8.19], [1.49, 2.0, 9.32], [1.52, 8.48, 10.16], [1.5, 5.63, 11.32], [1.53, 0.47, 13.05], [1.49, 3.53, 14.3], [1.54, 6.5, 15.1], [1.46, 9.36, 16.21], [1.46, 5.5, 18.0], [1.52, 8.31, 19.0], [1.45, 1.79, 19.9], [1.52, 4.6, 20.82], [1.5, 7.43, 21.89], [1.49, 0.95, 22.69], [4.47, 2.96, 2.53], [4.47, 0.11, 3.68], [4.47, 6.73, 4.47], [4.47, 3.88, 5.47], [4.48, 1.06, 6.43], [4.48, 7.64, 7.39], [4.48, 4.85, 8.2], [4.48, 2.04, 9.4], [4.48, 8.49, 10.19], [4.47, 5.61, 11.34], [3.19, 3.0, 12.18], [4.47, 0.79, 13.16], [4.47, 3.46, 14.36], [4.47, 6.46, 15.1], [4.47, 9.37, 16.26], [4.48, 2.67, 17.05], [4.47, 5.5, 18.01], [4.47, 8.37, 18.96], [4.47, 1.8, 19.89], [4.47, 4.57, 20.76], [4.47, 7.44, 21.87], [4.47, 0.95, 22.7], [7.46, 2.96, 2.53], [7.46, 0.11, 3.68], [7.46, 6.73, 4.47], [7.46, 3.88, 5.47], [7.46, 1.06, 6.42], [7.45, 7.64, 7.39], [7.45, 4.86, 8.19], [7.46, 2.01, 9.33], [7.44, 8.49, 10.16], [7.45, 5.63, 11.32], [5.76, 3.0, 12.18], [7.42, 0.46, 13.05], [7.45, 3.53, 14.32], [7.41, 6.5, 15.1], [7.49, 9.36, 16.21], [8.95, 2.65, 17.0], [7.49, 5.5, 18.0], [7.42, 8.31, 19.0], [7.5, 1.79, 19.9], [7.42, 4.6, 20.82], [7.45, 7.43, 21.89], [7.46, 0.95, 22.69], [-0.02, 2.91, 12.28]]}, "notes_on_the_results": {"doubts": ["For Sn in place of Ru, with one Ru vacancy, at the boundary: in this narrow cell it can travel through its periodic image, by a closed row of displaced atoms or by leaving a part of itself behind, which is no lone defect's route. Such forms, and the hops whose proposed paths do so, were set aside. ", "For Sn in place of Ru, with one Ru vacancy, at the boundary: its route along [1-30] passes a form with an atom on another element's site, and such routes weren't sought systematically."]}, "run_times": ["search for forms and paths on the learned potential PET-MAD, 2 runs (155 atoms): 1,133 to 2,738 s each on 16 vCPUs (Intel Xeon).", "r²SCAN relaxations of forms, paths and saddles in the DFT code, 14 runs (155 atoms): 14 to 218 s each on one H100.", "force constants on the learned potential PET-MAD, from which DFT's optimiser starts, 12 runs (155 atoms): 39 to 362 s each on 8 vCPUs (AMD EPYC, Intel Xeon).", "search for forms and paths on the learned potential PET-MAD, 19 runs (127 to 155 atoms): 2 to 1,169 s each on 8 vCPUs (AMD EPYC, Intel Xeon).", "r²SCAN single point, with a search for lower electronic states, in the DFT code, 15 runs (127 to 155 atoms): 35 to 54 s each on one H100.", "r²SCAN single point, with a search for lower electronic states, in the DFT code (155 atoms): 829 s on 16 vCPUs (Intel Xeon 6975P-C).", "PBEsol stresses of the perfect crystal, for its lattice, in the DFT code (2 atoms): 5 s on 16 vCPUs (AMD EPYC).", "PBEsol single point, with a search for lower electronic states, in the DFT code, 7 runs (127 to 155 atoms): 20 to 27 s each on one H100.", "RPBE stresses of the perfect crystal, for its lattice, in the DFT code (2 atoms): 5 s on 16 vCPUs (AMD EPYC).", "RPBE single point, with a search for lower electronic states, in the DFT code, 7 runs (127 to 155 atoms): 19 to 29 s each on one H100.", "r²SCAN single point, with a search for lower electronic states, in the DFT code, 2 runs (128 to 156 atoms): 28 to 42 s each on one H200.", "PBEsol single point, with a search for lower electronic states, in the DFT code, 2 runs (128 to 156 atoms): 17 to 23 s each on one H200.", "RPBE single point, with a search for lower electronic states, in the DFT code, 2 runs (128 to 156 atoms): 17 to 27 s each on one H200.", "r²SCAN relaxations of forms, paths and saddles in the DFT code, 12 runs (127 atoms): 147 to 699 s each on 8 vCPUs (AMD EPYC 9755)."]}